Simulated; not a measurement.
{"formula": "ZnSiSb2", "space_group": "I-42d", "property": "point defect", "of": {"defect": "P on Si's site"}, "method": {"name": "DD-RSH-CAM supercell at one k-point, with the atoms held where r²SCAN+rVV10 left them after a search in PBEsol, and corrected for its size", "program": "Our DFT code for the hybrid's energies, with VASP 6.6.1 for the search and the defect's orbitals, our DFT code for the band gap and the permittivities, and pydefect 0.10.1 for the correction", "known_error": "Seventeen donors' levels were 0.19 eV from measured ones on average, but the six deeper than 0.1 eV were 0.4 off and the worst 1.7. Those checks against measurement, and any on this hybrid's levels in the notes, took its energies from VASP, and weren't repeated with our DFT code's, which are used here."}, "notes": ["Charges from +1 to −3 were calculated, in a supercell of 48 atoms whose images lie 11.2 Å apart. There, at one mean-value k-point, away from Γ, VASP relaxed 20 defect structures with PBEsol, and then, with r²SCAN+rVV10, the best at each charge that the defect held. A relaxation stops, often at its first step in the second functional, once it is predicted to gain under 4 meV more in the first or 8 meV in the second, and that gain is counted. One that runs out of steps may have up to 50 meV left. The size correction (after Kumagai and Oba) uses a static permittivity of 14.8 to 15.1 by axis.", "Only the nearest neighbours are listed, so longer bonds may be left out.", "The remaining notes are on the crystal's structure and ground state.", "Without spin–orbit coupling, a narrow gap in r²SCAN+rVV10 of a compound of Sb, Te, Hg or Tl can be too wide as well as too narrow.", "With spin–orbit coupling a gap in r²SCAN+rVV10 is usually too narrow, so it needn't be nearer the real one than the gap without."], "caution": "Some of these results are doubtful; see the notes after them.", "structure": {"cell": {"a": 6.038, "c": 11.898}, "sites": [["Zn", "4a", 0, 0, 0], ["Si", "4b", 0, 0, 0.5], ["Sb", "8d", 0.2541, 0.25, 0.125]], "relaxed_in": "r²SCAN+rVV10", "starting_structure": "a calculated one from the Alexandria database"}, "values": {"host_band_gap_eV": 1.09, "stable_charges": [1, 0, -1], "transition_levels": [{"charges": "+1/0", "above_valence_band_eV": 0.7, "below_conduction_band_eV": 0.39}, {"charges": "0/-1", "above_valence_band_eV": 0.81, "below_conduction_band_eV": 0.28}]}, "ground_state": {"method": "r²SCAN+rVV10", "program": "our DFT code", "energy_above_hull_meV_per_atom": 40, "magnetic_order": "none"}, "notes_on_the_results": {"notes": ["VASP then ran DD-RSH-CAM on five of the defect's structures and on the perfect cell, with the atoms held. Those are the states that were stable in r²SCAN or might become so, and the hybrid hasn't tested any other charge. The valence-band top is the perfect cell's highest level, moved by r²SCAN's step from its k-point to the true top, and the gap of 1.1 eV is DD-RSH-CAM's by our DFT code. These values leave out spin–orbit coupling, which narrows the ground state's gap by 0.19 eV. DD-RSH-CAM's share of exact exchange falls from 100% at short range to 7% at long range, which is the inverse of the crystal's electronic permittivity, and is half way between at 0.4 Å. Our DFT code then ran each of VASP's DD-RSH-CAM supercells again, with its own PAW files, starting from VASP's spins, and sought no other spin. The hybrid's energies and forces, the potentials for its size corrections and the perfect cell's levels are all our DFT code's. VASP's runs give only the shapes and heights of the defect's orbitals, which decide whether a state counts, and the atoms' shares of the spin.", "As the Fermi level rises through the gap, the defect's charge goes from +1 to 0, then −1. (+1/0) lies 0.70 eV above the valence-band top and 0.39 eV below the conduction-band bottom. (0/−1) lies 0.81 eV above the valence-band top and 0.28 eV below the conduction-band bottom.", "Counting from the valence-band top, the study from r²SCAN+rVV10's energies, in HSE06's gap of 1.2 eV, has (+1/0) at 0.64 eV; (0/−1) at 0.91 eV. That puts (+1/0) 0.53 eV and (0/−1) 0.26 eV below HSE06's conduction-band bottom.", "At a charge of +1, it has 4 Sb at 2.60 Å, where Si had 4 Sb at 2.59 Å. At a charge of 0, with one unpaired electron and 75% of the atoms' spin on four Sb and one P, it has 4 Sb at 2.64 Å, where Si had 4 Sb at 2.59 Å. At a charge of −1, it has 3 Sb at 2.56 Å and 1 Zn at 3.11 Å, where Si had 4 Sb at 2.59 Å (of which 1 Sb is now 3.80 Å away), and lies 1.6 Å off the site.", "The charge 0 is stable by only 0.06 eV, which is within this method's error, so it may not be stable at all."]}, "run_times": {"this_property": ["Our DFT code, r²SCAN DFPT permittivity and Born charges with their ground state (8 atoms, 5×5×5 k-mesh, 9×9×9 k-mesh for the density and further k-points of its own for the field's response): 1.9 min on 16 vCPUs (AMD EPYC).", "Our DFT code, RPA@r²SCAN dielectric matrix at one q-point with its ground state (8 atoms, 4 k-points, 905 empty bands, 150 eV screening cutoff): 30 s on 16 vCPUs (Intel Xeon).", "Our DFT code, DD-RSH-CAM single point (8 atoms, 75 k-points): 59 s on 16 vCPUs (Intel Xeon).", "Our DFT code, DD-RSH-CAM's screened stand-in single point with band energies (8 atoms, 75 k-points, bands at 5 k-points): 1.8 min on 16 vCPUs (Intel Xeon).", "Our DFT code, r²SCAN single point, 2 runs (8 atoms): 7 s (75 k-points) and 12 s (200 k-points) on 4 vCPUs (AMD EPYC).", "Our DFT code, r²SCAN single point with band energies, 2 runs (8 atoms, 5×5×5 k-mesh): 12 s (bands at 24 k-points) and 17 s (bands at 70 k-points) on 4 vCPUs (AMD EPYC).", "Our DFT code, HSE06 single point with band energies (8 atoms, 75 k-points, bands at 5 k-points): 73 s on 16 vCPUs (Intel Xeon).", "Our DFT code, r²SCAN single point with band energies (8 atoms, 5×5×5 k-mesh, bands at 4 k-points): 13 s on 4 vCPUs (Intel Xeon).", "Our DFT code, r²SCAN DFPT Γ-point phonons, permittivity and Born charges with their ground state (8 atoms, 5×5×5 k-mesh, 9×9×9 k-mesh for the density and further k-points of its own for the field's response): 2.8 min on 16 vCPUs (Intel Xeon).", "pydefect, finite-size charge corrections, 29 runs: 1 to 4 s each on 4 vCPUs, summing to 74 s.", "Our DFT code, DD-RSH-CAM single point of a supercell, 6 runs (48 atoms, 1 k-point): from 2.3 min to 9.1 min (both of those: spin-polarised) on 4 vCPUs (Intel Xeon), summing to 24 min.", "Its runs, timed or not, include those on the perfect crystal, and the semilocal search for the defect's structures."]}}